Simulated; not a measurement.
{"material": "amorphous Ca₀.₆Al₀.₄O₁.₂ on monolayer MoTe₂", "family": "amorphous insulators on monolayer channels", "design": {"channel": "MoTe2", "host": "Ca", "guest": "Al", "share": 0.4, "nitrogen": 0}, "what": "one periodic stack of amorphous Ca₀.₆Al₀.₄O₁.₂ and monolayer MoTe₂, with two interfaces", "formula": "Al30Ca45Mo12H8O94Te24", "method": "A stack is periodic, with one perfect trigonal prismatic sheet of 12 formula units between the two faces of a film of the insulator. The film was melted and quenched alone by the learned potential PET-MAD, with every mass set to 25 u, and four hydrogens on each face, which extra anions balance (two H₂O in an oxide). Restraints kept it within 21 Å, the anions apart, and each hydrogen on an anion near its face. That potential, with D3's dispersion, laid the sheet on the film and set the stack's height. Then r²SCAN+rVV10 relaxed its atoms for up to about eight steps at Γ, and r²SCAN at one other k-point lined up the sheet and the film's middle by the potentials at their atoms. The insulator's edges are medians over 6 cells of the glass alone, which PET-MAD quenched and r²SCAN relaxed. They are from PBE0 with 1/ε∞ of exact exchange, in one snapshot of PET-MAD's zero-point and 300 K vibrations. The sheet is cut from the 2H crystal, as r²SCAN+rVV10 relaxes that. Its edges are the free sheet's in HSE06, each moved as spin–orbit coupling moves r²SCAN's. The code is our DFT code, but for the crystal, the spin–orbit shifts and the glass's ε∞, which are VASP's.", "check_against_measurements": {"summary": "This method failed its check, against 20 barriers for holes by photoemission on MoS₂ and WS₂ of one or more layers. A change of insulator was 1.31 eV off (root mean square), where 0.5 was allowed and predicting no change gives 1.28. The values were 1.0 eV off, and the worst, one each of TiO₂ and ZnO, 2.5 eV. Three changes of channel on silica were 0.95 eV off, against 0.57. Six conduction edges by internal photoemission were from 0.4 eV too low to 1.4 eV too high. These figures are from before hydrogen was tethered to the anions in the melt. The channel's gap, which the barrier for electrons subtracts, is unchecked, as are the density, the permittivity and the bonds.", "properties": {}}, "caveats": ["The barriers rest on the dipoles of the film's faces, which the potential and the assumed amount of hydrogen set, and the standard errors leave that out. The potential feels no long-range field, and nothing keeps a film unpolarised. So a stack's barriers are for the film's middle, between faces whose own can differ by 2 eV. An insulator that is grown on a sheet may meet it quite differently, and its screening of the sheet's gap isn't included.", "A stack has a gap if r²SCAN gives it over 0.3 eV at its one k-point. The others are averaged in, and the mean is unsound if they are the majority.", "By our own rule, a cell is partly crystallised if its cations' strongest Bragg peak is over half a perfect crystal's. Glassy ones have 0.15 to 0.4 of it, and some lie between.", "The hybrid's gaps of these glasses can miss those of real films by about 2 eV either way. Silica's is 9.9 eV against a measured 8.9 (Afanas'ev and Stesmans, 2000).", "The quick quench leaves defects in some films, such as molecules of water, or silicon with under four anions."], "this_stack": {"electron_barrier_ev": 2.768, "hole_barrier_ev": 1.855, "r2scan_gap_at_one_k_point_ev": 1.435}, "mean_of_all_stacks": {"electron_barrier_ev": 2.699, "hole_barrier_ev": 1.922, "percent_with_a_gap": 100.0}, "partly_crystallised": false, "strongest_bragg_peak_of_the_cations": 0.127, "closest_pair_across_without_hydrogen": {"atoms": "Te–Al", "angstrom": 3.27}, "hydrogens_on_no_anion": 0, "oxygens_with_two_or_more_hydrogens": 0, "quench_ps": 14.7, "structure_from_learned_potential": {"lattice_angstrom": [[12.271, 0.0, 0.0], [-6.135, 10.627, 0.0], [0.0, 0.0, 27.136]], "sites_fractional": [["Mo", 0.1839, 0.6713, 0.0614], ["Te", 0.8513, 0.3349, 0.9945], ["Te", 0.8504, 0.3395, 0.1281], ["Mo", 0.3504, 0.0028, 0.0638], ["Te", 0.0197, 0.6734, 0.9944], ["Te", 0.0168, 0.6695, 0.128], ["Mo", 0.1886, 0.1711, 0.0651], ["Te", 0.8528, 0.8402, 0.9952], ["Te", 0.8498, 0.8353, 0.1289], ["Mo", 0.3521, 0.5047, 0.0618], ["Te", 0.0228, 0.1712, 0.0007], ["Te", 0.0182, 0.1715, 0.1301], ["Mo", 0.5172, 0.8364, 0.0624], ["Te", 0.1837, 0.503, 0.9955], ["Te", 0.1835, 0.5039, 0.1267], ["Mo", 0.5165, 0.3354, 0.0615], ["Te", 0.1854, 0.0045, 0.9976], ["Te", 0.1834, 0.0012, 0.1303], ["Mo", 0.6846, 0.6742, 0.0604], ["Te", 0.3504, 0.3363, 0.9965], ["Te", 0.3554, 0.3405, 0.1294], ["Mo", 0.8513, 0.0028, 0.064], ["Te", 0.5162, 0.6711, 0.9946], ["Te", 0.5189, 0.6707, 0.128], ["Mo", 0.6852, 0.1718, 0.0625], ["Te", 0.3517, 0.8382, 0.9962], ["Te", 0.35, 0.8346, 0.1288], ["Mo", 0.8545, 0.5048, 0.0598], ["Te", 0.5159, 0.1659, 0.9971], ["Te", 0.5184, 0.1718, 0.1289], ["Mo", 0.0169, 0.837, 0.0626], ["Te", 0.6838, 0.5043, 0.9948], ["Te", 0.6871, 0.5063, 0.1231], ["Mo", 0.0166, 0.338, 0.0627], ["Te", 0.6861, 0.004, 0.9974], ["Te", 0.6834, 0.004, 0.129], ["Al", 0.1862, 0.6244, 0.8246], ["Ca", 0.6938, 0.9855, 0.8711], ["O", 0.659, 0.4832, 0.2397], ["O", 0.8988, 0.514, 0.3817], ["Ca", 0.9724, 0.8922, 0.7307], ["O", 0.3812, 0.7834, 0.5009], ["O", 0.1931, 0.7915, 0.2394], ["O", 0.6642, 0.6942, 0.8616], ["Al", 0.6975, 0.8067, 0.4053], ["O", 0.7237, 0.0932, 0.2763], ["Al", 0.4201, 0.5751, 0.3938], ["Ca", 0.4535, 0.2785, 0.7689], ["Al", 0.9391, 0.2896, 0.427], ["Ca", 0.6645, 0.5285, 0.5783], ["O", 0.5331, 0.4786, 0.6566], ["Ca", 0.6113, 0.4973, 0.4616], ["O", 0.0743, 0.2884, 0.8056], ["Ca", 0.5239, 0.787, 0.3165], ["O", 0.735, 0.0526, 0.707], ["O", 0.9375, 0.3067, 0.7287], ["Al", 0.3982, 0.1712, 0.3114], ["Ca", 0.7045, 0.2676, 0.5947], ["Ca", 0.0947, 0.8256, 0.4204], ["Ca", 0.8878, 0.5229, 0.4615], ["O", 0.264, 0.7013, 0.7673], ["O", 0.777, 0.3475, 0.2888], ["Ca", 0.3905, 0.2701, 0.5376], ["O", 0.5469, 0.3124, 0.5913], ["O", 0.9725, 0.1813, 0.5838], ["Al", 0.0781, 0.8016, 0.8298], ["O", 0.4141, 0.1089, 0.8301], ["O", 0.0791, 0.1227, 0.3075], ["O", 0.2852, 0.6611, 0.6654], ["O", 0.5489, 0.8671, 0.82], ["Al", 0.3917, 0.3174, 0.3948], ["Al", 0.0105, 0.5795, 0.3367], ["Ca", 0.0039, 0.0769, 0.8232], ["O", 0.9905, 0.9757, 0.4995], ["O", 0.953, 0.2346, 0.3683], ["Ca", 0.3078, 0.8877, 0.343], ["O", 0.251, 0.198, 0.883], ["Ca", 0.7529, 0.0672, 0.3638], ["O", 0.3941, 0.5723, 0.33], ["O", 0.0304, 0.4941, 0.8081], ["O", 0.9792, 0.092, 0.7231], ["O", 0.1914, 0.3833, 0.2857], ["O", 0.6722, 0.9338, 0.6092], ["Ca", 0.5367, 0.9075, 0.6709], ["O", 0.7058, 0.5185, 0.331], ["O", 0.9097, 0.4433, 0.6024], ["O", 0.3115, 0.5325, 0.4417], ["Al", 0.2666, 0.1032, 0.8356], ["Ca", 0.376, 0.0339, 0.6563], ["Ca", 0.6317, 0.1773, 0.7159], ["O", 0.7676, 0.2045, 0.527], ["O", 0.1813, 0.7531, 0.8503], ["Al", 0.809, 0.7504, 0.6459], ["O", 0.3555, 0.8629, 0.5993], ["O", 0.0914, 0.506, 0.3185], ["O", 0.5386, 0.9727, 0.3473], ["O", 0.7808, 0.9648, 0.4251], ["O", 0.5081, 0.5075, 0.5307], ["Ca", 0.4772, 0.6649, 0.828], ["Ca", 0.1926, 0.6055, 0.4808], ["O", 0.7495, 0.7077, 0.4296], ["O", 0.2539, 0.0311, 0.3175], ["Al", 0.6852, 0.2131, 0.475], ["O", 0.576, 0.0941, 0.6312], ["Al", 0.8657, 0.5039, 0.6538], ["Al", 0.581, 0.2087, 0.846], ["Ca", 0.4704, 0.6632, 0.4988], ["O", 0.4923, 0.4809, 0.3908], ["O", 0.539, 0.0736, 0.4821], ["O", 0.4829, 0.6901, 0.7356], ["O", 0.1503, 0.0928, 0.5934], ["Ca", 0.5501, 0.9814, 0.5577], ["Ca", 0.177, 0.2573, 0.7222], ["Ca", 0.4827, 0.8972, 0.4355], ["O", 0.0211, 0.925, 0.3746], ["Al", 0.2151, 0.2698, 0.3144], ["Al", 0.0647, 0.4, 0.7686], ["Ca", 0.6149, 0.4927, 0.8493], ["O", 0.711, 0.8129, 0.3399], ["Ca", 0.86, 0.0403, 0.6444], ["O", 0.2346, 0.273, 0.381], ["Al", 0.7745, 0.4911, 0.2802], ["O", 0.9364, 0.5996, 0.2783], ["O", 0.568, 0.315, 0.8884], ["Ca", 0.3978, 0.1117, 0.4441], ["O", 0.4438, 0.9767, 0.723], ["O", 0.3889, 0.2936, 0.458], ["O", 0.1829, 0.5787, 0.5709], ["O", 0.4597, 0.6951, 0.5892], ["Al", 0.3187, 0.7693, 0.2497], ["O", 0.5132, 0.1476, 0.2834], ["O", 0.2378, 0.3231, 0.5473], ["O", 0.8602, 0.8809, 0.7994], ["O", 0.5284, 0.7352, 0.4113], ["Ca", 0.2642, 0.8696, 0.5212], ["O", 0.0956, 0.7457, 0.3408], ["O", 0.0901, 0.867, 0.5698], ["O", 0.0017, 0.8581, 0.2769], ["Al", 0.0638, 0.7602, 0.2746], ["O", 0.8536, 0.635, 0.6345], ["O", 0.1616, 0.9271, 0.6762], ["O", 0.4629, 0.2319, 0.3716], ["Ca", 0.092, 0.4593, 0.6552], ["Ca", 0.5236, 0.4911, 0.3024], ["O", 0.7545, 0.7674, 0.7027], ["O", 0.9233, 0.7255, 0.8626], ["O", 0.1306, 0.9602, 0.8379], ["O", 0.9385, 0.9036, 0.6421], ["O", 0.2667, 0.0573, 0.5096], ["O", 0.4742, 0.8967, 0.2496], ["Al", 0.5534, 0.3473, 0.6548], ["Al", 0.1188, 0.0047, 0.5344], ["O", 0.7193, 0.729, 0.5933], ["O", 0.9084, 0.111, 0.8899], ["O", 0.0023, 0.4274, 0.4644], ["Ca", 0.2672, 0.3717, 0.8381], ["O", 0.4596, 0.4592, 0.7995], ["Ca", 0.6922, 0.8852, 0.7609], ["O", 0.7692, 0.2159, 0.4214], ["Ca", 0.8463, 0.0509, 0.5056], ["Al", 0.0912, 0.9873, 0.316], ["O", 0.8189, 0.0921, 0.8012], ["O", 0.3023, 0.9083, 0.4231], ["Ca", 0.9817, 0.3058, 0.2939], ["O", 0.3054, 0.6174, 0.2363], ["O", 0.3648, 0.2914, 0.2957], ["Ca", 0.3985, 0.9075, 0.7998], ["O", 0.7481, 0.6012, 0.788], ["O", 0.0277, 0.7534, 0.7694], ["O", 0.2031, 0.4677, 0.7325], ["Al", 0.3222, 0.6303, 0.7258], ["Al", 0.6266, 0.7939, 0.5801], ["Ca", 0.8191, 0.7804, 0.5064], ["O", 0.6458, 0.3008, 0.7924], ["O", 0.713, 0.3838, 0.6713], ["O", 0.4589, 0.2251, 0.6933], ["O", 0.1901, 0.331, 0.6443], ["O", 0.3121, 0.7213, 0.3121], ["O", 0.8075, 0.5944, 0.5197], ["Al", 0.7978, 0.735, 0.826], ["Ca", 0.9876, 0.6515, 0.5632], ["O", 0.6607, 0.8378, 0.5179], ["O", 0.0012, 0.215, 0.4651], ["Ca", 0.8454, 0.7371, 0.3444], ["O", 0.2469, 0.1883, 0.7871], ["Ca", 0.5915, 0.5849, 0.7295], ["O", 0.0784, 0.7029, 0.4864], ["Ca", 0.6967, 0.3465, 0.3738], ["O", 0.6714, 0.347, 0.4606], ["Al", 0.1318, 0.2304, 0.5931], ["Al", 0.8742, 0.145, 0.742], ["O", 0.6737, 0.1545, 0.8711], ["Ca", 0.2173, 0.3318, 0.4653], ["Ca", 0.382, 0.482, 0.6043], ["Ca", 0.157, 0.7527, 0.7092], ["Al", 0.3175, 0.7036, 0.6003], ["Ca", 0.8828, 0.5353, 0.7684], ["Al", 0.249, 0.5478, 0.3014], ["O", 0.2732, 0.5596, 0.8486], ["Al", 0.5552, 0.0332, 0.2854], ["Ca", 0.9785, 0.3442, 0.5418], ["Ca", 0.0111, 0.0909, 0.4009], ["Ca", 0.883, 0.2625, 0.8498], ["Al", 0.0888, 0.9427, 0.6252], ["O", 0.9892, 0.5558, 0.6954], ["H", 0.2788, 0.5657, 0.2072], ["H", 0.7014, 0.2755, 0.2759], ["H", 0.7372, 0.0552, 0.2476], ["H", 0.6523, 0.4621, 0.2052], ["H", 0.5228, 0.2767, 0.9181], ["H", 0.9265, 0.7416, 0.8974], ["H", 0.9443, 0.1178, 0.922], ["H", 0.2431, 0.1725, 0.9169]]}, "structure_after_r2scan": {"lattice_angstrom": [[12.271, 0.0, 0.0], [-6.135, 10.627, 0.0], [0.0, 0.0, 27.136]], "sites_fractional": [["Mo", 0.2113, 0.6695, 0.0624], ["Te", 0.8797, 0.3181, 0.9934], ["Te", 0.8793, 0.3213, 0.1322], ["Mo", 0.3953, 0.9868, 0.0647], ["Te", 0.047, 0.6561, 0.9927], ["Te", 0.0454, 0.6515, 0.1325], ["Mo", 0.2151, 0.1687, 0.0663], ["Te", 0.881, 0.822, 0.9942], ["Te", 0.8785, 0.8181, 0.1335], ["Mo", 0.3964, 0.4884, 0.0642], ["Te", 0.0511, 0.1525, 0.9976], ["Te", 0.0456, 0.1531, 0.1342], ["Mo", 0.5295, 0.8035, 0.0637], ["Te", 0.2124, 0.4862, 0.0027], ["Te", 0.2113, 0.4864, 0.1219], ["Mo", 0.5312, 0.3033, 0.0633], ["Te", 0.2141, 0.9876, 0.0047], ["Te", 0.2126, 0.9848, 0.1262], ["Mo", 0.713, 0.6718, 0.0625], ["Te", 0.3795, 0.3211, 0.9966], ["Te", 0.3838, 0.3227, 0.1341], ["Mo", 0.8951, 0.9856, 0.0646], ["Te", 0.5443, 0.6534, 0.9938], ["Te", 0.5477, 0.6548, 0.1332], ["Mo", 0.7126, 0.1689, 0.0632], ["Te", 0.3801, 0.8219, 0.9941], ["Te", 0.377, 0.8179, 0.1321], ["Mo", 0.8985, 0.4876, 0.0614], ["Te", 0.545, 0.151, 0.9943], ["Te", 0.5476, 0.1541, 0.1336], ["Mo", 0.0303, 0.804, 0.064], ["Te", 0.7132, 0.4879, 0.0018], ["Te", 0.7169, 0.4884, 0.1192], ["Mo", 0.0298, 0.3033, 0.0637], ["Te", 0.7125, 0.9853, 0.004], ["Te", 0.7121, 0.9868, 0.1245], ["Al", 0.1844, 0.6293, 0.8253], ["Ca", 0.6899, 0.9927, 0.8724], ["O", 0.6555, 0.4943, 0.2365], ["O", 0.8923, 0.528, 0.3811], ["Ca", 0.9673, 0.8965, 0.7311], ["O", 0.3755, 0.7861, 0.5005], ["O", 0.1863, 0.7924, 0.2368], ["O", 0.6582, 0.6848, 0.8605], ["Al", 0.6914, 0.8085, 0.4041], ["O", 0.7173, 0.0957, 0.2758], ["Al", 0.4142, 0.5775, 0.3937], ["Ca", 0.4384, 0.2697, 0.7684], ["Al", 0.9342, 0.2925, 0.4265], ["Ca", 0.6606, 0.5338, 0.5785], ["O", 0.5286, 0.4819, 0.6553], ["Ca", 0.6046, 0.4995, 0.462], ["O", 0.0694, 0.2916, 0.8026], ["Ca", 0.5168, 0.7892, 0.3167], ["O", 0.7264, 0.0523, 0.7081], ["O", 0.9085, 0.3069, 0.7383], ["Al", 0.3927, 0.1757, 0.3102], ["Ca", 0.7035, 0.2739, 0.5948], ["Ca", 0.0887, 0.8279, 0.4197], ["Ca", 0.8828, 0.5265, 0.4611], ["O", 0.2618, 0.7062, 0.768], ["O", 0.7702, 0.3524, 0.2871], ["Ca", 0.3859, 0.2744, 0.5376], ["O", 0.5445, 0.3163, 0.5907], ["O", 0.9668, 0.1837, 0.5837], ["Al", 0.0745, 0.8047, 0.8315], ["O", 0.4021, 0.1075, 0.8317], ["O", 0.0735, 0.1258, 0.3073], ["O", 0.2881, 0.6718, 0.6655], ["O", 0.5446, 0.8668, 0.8227], ["Al", 0.3873, 0.3216, 0.3944], ["Al", 0.0034, 0.5851, 0.3356], ["Ca", 0.9954, 0.0804, 0.8252], ["O", 0.9856, 0.9779, 0.4994], ["O", 0.9474, 0.2385, 0.3676], ["Ca", 0.3033, 0.8933, 0.3423], ["O", 0.2489, 0.2029, 0.8841], ["Ca", 0.7459, 0.0731, 0.3638], ["O", 0.3854, 0.5746, 0.3302], ["O", 0.0281, 0.5018, 0.8091], ["O", 0.971, 0.0987, 0.7227], ["O", 0.1826, 0.3857, 0.2857], ["O", 0.6684, 0.9391, 0.6083], ["Ca", 0.5326, 0.9129, 0.6703], ["O", 0.6977, 0.5205, 0.3286], ["O", 0.9081, 0.4494, 0.6018], ["O", 0.3067, 0.5348, 0.4421], ["Al", 0.2544, 0.1011, 0.8373], ["Ca", 0.3738, 0.04, 0.656], ["Ca", 0.63, 0.1824, 0.7156], ["O", 0.7616, 0.2082, 0.5264], ["O", 0.1806, 0.7587, 0.8512], ["Al", 0.8051, 0.7551, 0.6459], ["O", 0.3561, 0.8714, 0.5988], ["O", 0.0826, 0.5089, 0.3189], ["O", 0.5318, 0.9755, 0.3467], ["O", 0.7757, 0.9676, 0.4229], ["O", 0.5034, 0.5114, 0.531], ["Ca", 0.4742, 0.6639, 0.8282], ["Ca", 0.1879, 0.6092, 0.4802], ["O", 0.7442, 0.7101, 0.4287], ["O", 0.2485, 0.0348, 0.316], ["Al", 0.6798, 0.2176, 0.4742], ["O", 0.5754, 0.1012, 0.6324], ["Al", 0.864, 0.5095, 0.6536], ["Al", 0.5665, 0.2098, 0.8495], ["Ca", 0.4662, 0.6669, 0.4985], ["O", 0.488, 0.485, 0.39], ["O", 0.534, 0.0774, 0.4812], ["O", 0.476, 0.6874, 0.738], ["O", 0.1461, 0.0968, 0.5934], ["Ca", 0.5496, 0.9906, 0.5576], ["Ca", 0.1683, 0.2624, 0.7229], ["Ca", 0.4764, 0.9, 0.4353], ["O", 0.0153, 0.9271, 0.3733], ["Al", 0.2087, 0.2732, 0.314], ["Al", 0.0546, 0.4047, 0.7684], ["Ca", 0.6141, 0.4842, 0.8442], ["O", 0.7006, 0.8078, 0.3387], ["Ca", 0.8541, 0.0424, 0.645], ["O", 0.2299, 0.2769, 0.3805], ["Al", 0.7674, 0.4959, 0.2776], ["O", 0.93, 0.6043, 0.2769], ["O", 0.5495, 0.3113, 0.8936], ["Ca", 0.3926, 0.1152, 0.4436], ["O", 0.4395, 0.9813, 0.7238], ["O", 0.3852, 0.2983, 0.4576], ["O", 0.1819, 0.5867, 0.5719], ["O", 0.4575, 0.7, 0.5885], ["Al", 0.311, 0.7703, 0.2496], ["O", 0.5078, 0.1509, 0.2826], ["O", 0.2315, 0.3263, 0.547], ["O", 0.8558, 0.882, 0.8005], ["O", 0.5223, 0.7381, 0.411], ["Ca", 0.2601, 0.874, 0.5208], ["O", 0.0914, 0.7513, 0.3387], ["O", 0.0866, 0.8712, 0.5701], ["O", 0.9968, 0.863, 0.2749], ["Al", 0.0588, 0.7651, 0.2729], ["O", 0.8497, 0.6396, 0.6344], ["O", 0.1605, 0.9334, 0.6764], ["O", 0.4574, 0.2356, 0.3706], ["Ca", 0.0969, 0.4756, 0.6508], ["Ca", 0.5178, 0.4975, 0.3013], ["O", 0.7482, 0.7723, 0.7022], ["O", 0.9164, 0.7192, 0.8615], ["O", 0.1186, 0.9599, 0.8439], ["O", 0.9359, 0.908, 0.6433], ["O", 0.2622, 0.0614, 0.5092], ["O", 0.4668, 0.898, 0.2495], ["Al", 0.5509, 0.3518, 0.6542], ["Al", 0.1145, 0.0084, 0.5345], ["O", 0.718, 0.7358, 0.5927], ["O", 0.9052, 0.1299, 0.8914], ["O", 0.9975, 0.431, 0.4633], ["Ca", 0.2602, 0.3727, 0.837], ["O", 0.4519, 0.4536, 0.7982], ["Ca", 0.6856, 0.8844, 0.762], ["O", 0.7645, 0.2215, 0.4207], ["Ca", 0.8416, 0.0521, 0.5051], ["Al", 0.0853, 0.9903, 0.3148], ["O", 0.8107, 0.0881, 0.8029], ["O", 0.2963, 0.911, 0.4226], ["Ca", 0.9738, 0.3095, 0.2933], ["O", 0.2933, 0.6169, 0.236], ["O", 0.3588, 0.2957, 0.2945], ["Ca", 0.3961, 0.9101, 0.8009], ["O", 0.7469, 0.6056, 0.7845], ["O", 0.0294, 0.7625, 0.7701], ["O", 0.1895, 0.4718, 0.7302], ["Al", 0.3169, 0.6334, 0.7262], ["Al", 0.6242, 0.7996, 0.5792], ["Ca", 0.8143, 0.7826, 0.5054], ["O", 0.6324, 0.3097, 0.7978], ["O", 0.7111, 0.3891, 0.6709], ["O", 0.4574, 0.2296, 0.6928], ["O", 0.1845, 0.3352, 0.6443], ["O", 0.3042, 0.7237, 0.312], ["O", 0.8025, 0.5971, 0.5192], ["Al", 0.7934, 0.7337, 0.8252], ["Ca", 0.9824, 0.6563, 0.5628], ["O", 0.6572, 0.8413, 0.5167], ["O", 0.9945, 0.2169, 0.4645], ["Ca", 0.838, 0.7361, 0.3443], ["O", 0.2323, 0.1824, 0.788], ["Ca", 0.5865, 0.5853, 0.7286], ["O", 0.0737, 0.7065, 0.4861], ["Ca", 0.6911, 0.3532, 0.3729], ["O", 0.6663, 0.3514, 0.4595], ["Al", 0.1264, 0.2338, 0.5933], ["Al", 0.8632, 0.1457, 0.7438], ["O", 0.6631, 0.1567, 0.8712], ["Ca", 0.211, 0.3329, 0.4648], ["Ca", 0.3776, 0.4862, 0.6037], ["Ca", 0.1585, 0.7622, 0.71], ["Al", 0.3183, 0.7125, 0.5998], ["Ca", 0.8852, 0.5441, 0.7671], ["Al", 0.2402, 0.5498, 0.3016], ["O", 0.27, 0.5612, 0.848], ["Al", 0.549, 0.0356, 0.2847], ["Ca", 0.9724, 0.3441, 0.5405], ["Ca", 0.0034, 0.0924, 0.3993], ["Ca", 0.8687, 0.2671, 0.8448], ["Al", 0.0858, 0.9474, 0.6256], ["O", 0.9901, 0.5633, 0.6943], ["H", 0.2622, 0.5619, 0.2077], ["H", 0.6934, 0.2792, 0.2755], ["H", 0.7327, 0.0554, 0.2483], ["H", 0.6506, 0.4735, 0.2021], ["H", 0.4688, 0.2751, 0.9094], ["H", 0.9172, 0.7362, 0.8963], ["H", 0.9507, 0.1498, 0.9219], ["H", 0.2351, 0.1736, 0.9176]]}, "definitions": "The barrier for holes is the channel's valence edge less the insulator's, and that for electrons is the insulator's conduction edge less the channel's. By our own rule, the glass's valence edge passes over one filled level for every 20 anions, which in oxides usually puts it 0.2 to 0.7 eV under the highest, and with nitrogen can put it further. Its conduction edge passes over up to as many empty levels that are spread over fewer than ten atoms.", "run_times": ["r²SCAN and HSE06 on the channel in our DFT code, 2 runs (3 to 12 atoms): 17 to 235 s each on 16 vCPUs (AMD EPYC, Intel Xeon).", "melt, quench and vibrations of the glass with PET-MAD, 6 runs (121 atoms): 2,445 to 3,901 s each on 4 vCPUs (AMD EPYC).", "r²SCAN relaxation of the glass in our DFT code, 6 runs (121 atoms): 90 to 848 s each on 16 vCPUs (AMD EPYC).", "levels of the glass in our DFT code, once with HSE06 and twice with dielectric-dependent PBE0, 6 runs (121 atoms): 281 to 535 s each on 16 vCPUs (AMD EPYC, Intel Xeon).", "melt and quench of the film with PET-MAD, 16 runs (177 atoms): 2,945 to 3,987 s each on 4 vCPUs (AMD EPYC).", "relaxation of the sheet on the film with PET-MAD and D3, 16 runs (213 atoms): 524 to 851 s each on 4 vCPUs (AMD EPYC, Intel Xeon).", "r²SCAN+rVV10 relaxation of the stack in our DFT code, 15 runs (213 atoms): 108 to 261 s each on 16 vCPUs (AMD EPYC, Intel Xeon).", "r²SCAN+rVV10 relaxation of the stack in our DFT code, with no result as it stopped with an error, 2 runs: 230 to 314 s each on 16 vCPUs (AMD EPYC)."]}